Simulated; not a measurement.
{"formula": "BaFeGe3", "space_group": "I4mm", "property": "altermagnetism and spin splitting", "method": {"name": "r²SCAN", "program": "dft", "known_error": "Its classing of a given order agreed with a second analysis for all 137 antiferromagnets in our tests, so it is as sure as the calculated order and structure."}, "notes": ["The remaining notes are on the crystal's structure and ground state.", "r²SCAN puts the magnetic metals Cr, Fe and Co too low in energy beside many of their compounds, so one that has been made can seem unstable, most of all where that element is among its competing phases.", "r²SCAN can give a metal moments that are too large, or that the real one lacks, and can choose the wrong order."], "structure": {"cell": {"a": 4.568, "c": 10.236}, "sites": [["Ba", "2a", 0, 0, 0], ["Fe", "2a", 0, 0, 0.3469], ["Ge", "2a", 0, 0, 0.5951], ["Ge", "4b", 0, 0.5, 0.246]], "relaxed_in": "r²SCAN", "starting_structure": "a calculated one from the Alexandria database"}, "values": {"is_altermagnet": false, "largest_spin_moment_within_a_sphere_μB": 2.5}, "ground_state": {"method": "r²SCAN", "program": "dft", "energy_above_hull_meV_per_atom": 180, "magnetic_order": "antiferromagnetic"}, "notes_on_the_results": {"notes": ["In the calculated order, spins are parallel out to 4.57 Å, and opposed in all of the Fe–Fe pairs at 6.05 Å and in none at 6.46 Å. The real crystal's pattern can be another.", "It isn't an altermagnet, since a translation takes one spin's atoms to the other's, which makes the two spins' bands the same at every k-point. None of the orders that were searched is one."]}}